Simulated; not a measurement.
{"formula": "NaZnAs", "space_group": "P4/nmm", "property": "elastic stiffness", "method": {"name": "r²SCAN, from the stresses under strains of about 1% with the atoms relaxed, at 0 K", "program": "dft", "known_error": "In our tests of r²SCAN on semiconductors and insulators without moments, the bulk modulus was typically 6% from the measured one (167 crystals), and the shear modulus 4%, mostly too high (57)."}, "notes": ["The constants are the independent ones, in Voigt's notation, with x along a and y in the plane of a and b.", "The first three moduli are a polycrystal's, as Hill's means of Reuss's and Voigt's bounds, and they give the sound speeds and the Debye temperature. The hydrostatic bulk modulus is a single crystal's, in the limit of zero pressure. The minimum conductivity is Cahill's estimate of what vibrations alone would carry in the same solid fully disordered, at high temperature, and isn't the crystal's.", "An elastically stable crystal can still have unstable vibrations."], "values": {"bulk_modulus_GPa": 43.6, "shear_modulus_GPa": 25.5, "young_modulus_GPa": 64.0, "poisson_ratio": 0.26, "elastically_stable": true, "elastic_constants_GPa": {"C11": 104, "C12": 15.5, "C13": 21.5, "C33": 71.7, "C44": 23.7, "C66": 14.6}, "density_g_per_cm3": 4.48, "hydrostatic_bulk_modulus_GPa": 43.2, "bulk_modulus_bounds_GPa": [43.2, 44.1], "shear_modulus_bounds_GPa": [23.8, 27.1], "universal_anisotropy_index": 0.72, "bulk_over_shear_modulus": 1.71, "young_moduli_along_x_y_z_GPa": [96.7, 96.7, 64.0], "linear_compressibilities_along_x_y_z_per_TPa": [6.57, 6.57, 10.0], "longitudinal_sound_speed_km_per_s": 4.16, "transverse_sound_speed_km_per_s": 2.38, "mean_sound_speed_km_per_s": 2.65, "debye_temperature_K": 290, "minimum_lattice_thermal_conductivity_W_per_m_K": 0.67}, "structure": {"origin_choice": 2, "cell": {"a": 4.141, "c": 7.053}, "sites": [["Na", "2c", 0.25, 0.25, 0.3512], ["Zn", "2a", 0.75, 0.25, 0], ["As", "2c", 0.25, 0.25, 0.7829]], "relaxed_in": "r²SCAN", "starting_structure": "a calculated one from the Materials Project"}, "ground_state": {"method": "r²SCAN", "program": "dft", "energy_above_hull_meV_per_atom": 0, "magnetic_order": "none"}, "notes_on_the_results": {"notes": ["The remaining notes are on the crystal's structure and ground state.", "At its size, the gap in r²SCAN is typically 20 to 40% too narrow, by our tests, and can be under half the real one."]}, "run_times": {"this_property": ["r²SCAN relaxation in a fixed cell for the elastic constants, 4 runs (6 atoms, 392 k-points): from 10 s (4 steps) to 20 s (3 steps) on 16 vCPUs, summing to 52 s."]}}